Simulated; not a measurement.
{"subject": "Diffusion of one Ru adatom on Mo(110) with Pt in a quarter of its top layer", "series": ["Adatoms on Mo(110) with Pt in a quarter of its top layer, in which the adatom changes", "Ru adatoms on Mo(110), with a solute in a quarter of its top layer, in which the solute changes"], "substrate": "The cell has Mo₆₀Pt₄ and one adatom, in 10.89 × 10.89 Å at 109°, and is 22.2 Å high. It was cut from the bcc crystal (a = 3.143 Å in r²SCAN+rVV10), with close-packed rows along x, and its lowest 32 atoms are held. The added element's arrangement is a chosen model, p(2×2), and wasn't compared with others, such as mixed, clustered or misfitted ones. The clean slab was relaxed in each semilocal method, also from one random shake, which found nothing lower by over 0.02 eV. No other reconstruction was tried, whatever the real face does.", "method": {"r²SCAN+rVV10": "Plane-wave PAW in the DFT code, with a cutoff of 570 eV (the middle of a smooth one), 3 × 3 k-points centred on Γ, Gaussian smearing of 0.15 eV extrapolated to zero, and a dipole correction. Spin is collinear, with a free moment. Each site and saddle is converged to 0.03 eV/Å on DFT's own forces, and each saddle's DFT curvature along its path is negative or nearly zero, unless a doubt says otherwise. Forces had an SCF tolerance of 1e-6 eV an atom, which is looser than the default. Each energy had the default, and the program's search for lower electronic states.", "PBEsol": "Converged in the same way at its own lattice constant (-0.4%), with a cutoff of 420 eV. r²SCAN+rVV10's points didn't give its barriers, so it had a search of its own, from those paths.", "RPBE": "Converged in the same way at its own lattice constant (+1.0%), with a cutoff of 420 eV. r²SCAN+rVV10's points didn't give its barriers, so it had a search of its own, from those paths.", "search": "The learned potential PET-MAD-S v1.6.0 and then PET-OMAD-S v1.0.0, corrected to this case's 31 r²SCAN+rVV10 points, proposed the structures. From 14 unlike places it found 2 sites and traced 4 paths between sites, and 5 exchanges with one surface atom, of which DFT followed the lowest if it came within about 0.6 eV of the hops. Every energy here is DFT's, but which sites a saddle joins, and the stability of each point in other directions, rest on that corrected potential.", "left_out": "The energies have no zero-point or thermal part, and no spin–orbit coupling. The cell is neutral, and the surface has no defects but those named."}, "known_errors": ["No measurement on a strained, capped, alloyed or partly covered metal was compared. Against 87 measured barriers on flat faces, mostly of metals, r²SCAN+rVV10's median error is 26% (0.08 eV), more often too high than too low, which misses our mark of 20%. Between cases that share an adatom or a substrate and differ by over 0.1 eV, it has the right order in 169 of 186 pairs, with a mean error of 47% of the mean difference. The measurements have errors too, and those of different laboratories sometimes differ severalfold. On the 67 that all three have, the median errors are 25% in r²SCAN+rVV10, 26% in PBEsol and 19% in RPBE.", "Against 26 measured adsorption energies of metal atoms, nearly all on metals, r²SCAN+rVV10's median error is 26% (0.53 eV; always guessing the measured median gives 15%), and it binds too strongly in 21. That misses our mark of 10%.", "A harder search from other starts, begun on another potential, was made for 24 random cases of this sort. It changed none of 31 barriers by over 0.03 eV, and 2 more had a value in only one of the searches. Rearranged structures are only met by chance, and it met one over 0.1 eV below the usual search's lowest in 1 of those cases. In one its lowest site was 1.6 eV (20%) higher.", "In 15 random cases on flat metals, two more layers with a finer k-mesh and more vacuum changed barriers by a mean of 0.01 eV (2% of their mean size) and at most 0.03 eV, and adsorption energies by a mean of 0.04 eV (1% or less of their mean size) and at most 0.14 eV. In 1 case the larger cell gave no barrier. In one more the two cells' lowest sites were unlike structures, 2.8 eV apart.", "In 11 random cases on flat metals, a wider cell changed barriers by a mean of 0.01 eV (3% of their mean size) and at most 0.07 eV, and adsorption energies by a mean of 0.04 eV (1% of their mean size) and at most 0.11 eV. In one more the two cells' lowest sites were unlike structures, 1.1 eV apart."], "meanings": "An adsorption energy is from the clean slab and the free atom, and is negative where the atom binds. A barrier for hopping is the highest saddle on the lowest route that was found from the adatom's lowest site to a copy of it, less that site's energy. A structure counts as rearranged, and not as a site, if an atom of the slab has left its place, or if the adatom lies over 2 Å below where it would touch the slab from above (by covalent radii). In an exchange the adatom takes a surface atom's place, and that atom becomes the adatom. Its barrier also counts from the lowest site.", "energies_eV": {"barrier for hopping, in the easiest direction": {"r²SCAN+rVV10": 0.988, "PBEsol": 1.087, "RPBE": 1.008}, "barrier for exchange with a surface atom": {"r²SCAN+rVV10": 0.97, "PBEsol": 1.004, "RPBE": 0.818}, "adsorption energy": {"r²SCAN+rVV10": -6.019, "PBEsol": -7.102, "RPBE": -5.623}}, "agreement_between_methods": ["The barrier for hopping spans 0.099 eV among these 3 methods, or 10% of their mean size.", "The adsorption energy spans 1.479 eV among these 3 methods, or 24% of their mean size.", "Of the easiest hop and exchange, exchange is lower in PBEsol and RPBE, while the two lie within 0.02 eV in r²SCAN+rVV10.", "They agree on the sign of each energy that more than one of them gives."], "rates_per_second": {"about": "At 25, 100, 250 and 400 °C, for crossing one copy of that saddle from the site that its barrier counts from, by transition-state theory with no tunnelling or recrossing. Every method takes r²SCAN+rVV10's prefactors, which treat the adatom alone, on a held slab, as a quantum harmonic oscillator. The prefactors haven't been checked against measurements, and an error of 0.1 eV in a barrier changes a rate 49-fold at 25 °C and 5.6-fold at 400 °C.", "hopping, in the easiest direction": {"prefactor": "1.4e12, 1.4e12, 1.4e12, 1.4e12 (from vibrations of 1.9, 3.3 and 6.8 THz at the site, and 4.4 and 7.0 THz across the saddle)", "r²SCAN+rVV10": "2.8e-5, 6.4e-2, 4.3e2, 5.7e4", "PBEsol": "6.0e-7, 3.0e-3, 4.8e1, 1.0e4", "RPBE": "1.3e-5, 3.4e-2, 2.8e2, 4.0e4", "fastest_over_slowest": "47, 22, 9, 5.5"}, "exchange with a surface atom": {"prefactor": "1.4e12, 1.4e12, 1.4e12, 1.4e12 (assumed to be that for hopping in the easiest direction, so these rates may be tenfold off or more)", "r²SCAN+rVV10": "5.7e-5, 1.1e-1, 6.4e2, 7.8e4", "PBEsol": "1.5e-5, 3.9e-2, 3.0e2, 4.3e4", "RPBE": "2.1e-2, 1.3e1, 1.9e4, 1.1e6", "fastest_over_slowest": "1.4e3, 3.3e2, 62, 25"}}, "routes_in_r²SCAN+rVV10": {"barrier for hopping, in the easiest direction": "Routes of this height span the whole plane. On the corrected potential one of them has 2 moves, of 2.8 and 2.6 Å, and advances by (1.8, -5.1) Å.", "barrier for exchange with a surface atom": "On the corrected potential the Pt atom that is pushed out ends 3.3 Å from where the adatom was."}, "sites_and_saddles_in_r²SCAN+rVV10": {"lowest site": {"place": "a long bridge (the lattice's own site)", "nearest_neighbours_A": "2 Mo at 2.34", "height_over_the_clean_slab's_outermost_atom_A": 1.75, "most_displaced_atom_of_the_slab": "Pt, by 0.12 Å", "adatom's_Bader_charge_e": -0.43, "adatom's_Hirshfeld_moment_muB": 0.0, "change_in_the_work_function_eV": -0.3, "atoms_around_the_adatom_A": "Ru 0.00 0.00 0.00; Mo -0.97 -1.31 -1.69; Mo 0.91 1.35 -1.69; Pt -1.84 1.30 -1.64; Mo 1.82 -1.28 -1.74; Mo -0.06 0.04 -3.84"}, "saddle of the hop": {"energy_over_the_lowest_site_eV": 0.988, "place": "a short bridge", "nearest_neighbours_A": "1 Mo at 2.18", "height_over_the_clean_slab's_outermost_atom_A": 1.79, "most_displaced_atom_of_the_slab": "Pt, by 0.38 Å", "adatom's_Bader_charge_e": -0.29, "adatom's_Hirshfeld_moment_muB": 0.0, "change_in_the_work_function_eV": -0.28, "adatom's_rough_share_of_the_motion_along_the_path": 0.89, "atoms_around_the_adatom_A": "Ru 0.00 0.00 0.00; Mo 1.37 -0.05 -1.69; Pt -1.73 -0.16 -1.82; Mo -0.37 -2.47 -1.72; Mo 0.44 2.49 -1.79; Mo -2.14 2.53 -1.74; Mo 2.28 -2.70 -1.84; Mo -0.41 1.20 -3.92; Mo 0.43 -1.36 -3.92"}, "saddle of the exchange": {"energy_over_the_lowest_site_eV": 0.97, "nearest_neighbours_A": "1 Mo at 2.38, 2 Mo at 2.48, 1 Pt at 2.54", "height_over_the_clean_slab's_outermost_atom_A": 1.33, "most_displaced_atom_of_the_slab": "Pt, by 1.74 Å, with its neighbours 1 Ru at 2.54, 2 Mo at 2.57, 1 Mo at 2.59 Å", "adatom's_Bader_charge_e": -0.48, "adatom's_Hirshfeld_moment_muB": 0.38, "cell's_moment_muB": 0.38, "change_in_the_work_function_eV": 0.09, "adatom's_rough_share_of_the_motion_along_the_path": 0.45, "atoms_around_the_adatom_A": "Ru 0.00 0.00 0.00; Mo -1.13 -1.59 -1.36; Mo 1.73 -1.16 -1.34; Mo -1.67 1.24 -1.34; Pt 1.47 2.08 0.01; Mo -0.09 -0.12 -3.49; Mo 3.46 1.16 -1.34; Mo -0.06 3.65 -1.34"}, "end of the exchange": {"nearest_neighbours_A": "2 Mo at 2.54, 1 Pt at 2.55, 1 Mo at 2.57, 2 Mo at 2.78, 1 Mo at 2.82, 1 Mo at 2.96", "height_over_the_clean_slab's_outermost_atom_A": -0.0, "most_displaced_atom_of_the_slab": "Pt, by 2.36 Å, with its neighbours 1 Mo at 2.51, 1 Ru at 2.55, 2 Mo at 2.71 Å", "place": "in the place of the atom that it pushed out", "adatom's_Bader_charge_e": -0.63, "adatom's_Hirshfeld_moment_muB": 0.0, "change_in_the_work_function_eV": -0.03, "atoms_around_the_adatom_A": "Ru 0.00 0.00 0.00; Mo 1.03 -2.32 0.00; Mo -2.53 0.20 0.00; Pt 1.08 1.53 1.74; Mo -0.77 -1.09 -2.20; Mo 2.76 0.26 0.04; Mo -0.68 2.69 0.04; Mo 1.09 1.54 -2.10; Mo -1.71 -2.42 -0.08; Mo 1.94 -1.03 -2.12; Mo -1.62 1.48 -2.12; Mo 2.12 3.00 -0.01"}, "other site 1": {"energy_over_the_lowest_site_eV": 0.012, "place": "a long bridge (the lattice's own site)", "nearest_neighbours_A": "1 Mo at 2.35, 1 Pt at 2.54, 1 Mo at 2.57, 1 Mo at 2.58", "height_over_the_clean_slab's_outermost_atom_A": 1.62, "most_displaced_atom_of_the_slab": "Pt, by 0.46 Å", "adatom's_Bader_charge_e": -0.42, "adatom's_Hirshfeld_moment_muB": 0.0, "change_in_the_work_function_eV": -0.22, "atoms_around_the_adatom_A": "Ru 0.00 0.00 0.00; Mo -0.97 -1.38 -1.63; Pt 1.22 1.73 -1.40; Mo 1.77 -1.02 -1.57; Mo -1.55 1.33 -1.57; Mo 0.08 0.11 -3.76; Mo 0.08 -3.83 -1.60; Mo -3.64 -1.20 -1.60"}}, "in_the_other_searches": {"PBEsol": {"lowest site": {"place": "a long bridge (the lattice's own site)", "nearest_neighbours_A": "1 Mo at 2.35, 1 Pt at 2.52, 2 Mo at 2.55", "size_of_the_adatom's_moment_muB": 0.0}, "saddle of the easiest hop": {"place": "a short bridge", "nearest_neighbours_A": "1 Mo at 2.18", "size_of_the_adatom's_moment_muB": 0.0}}, "RPBE": {"lowest site": {"place": "a long bridge (the lattice's own site)", "nearest_neighbours_A": "1 Mo at 2.38, 1 Pt at 2.56, 2 Mo at 2.60", "size_of_the_adatom's_moment_muB": 0.0}, "saddle of the easiest hop": {"place": "a short bridge", "nearest_neighbours_A": "1 Mo at 2.20", "size_of_the_adatom's_moment_muB": 0.0}}}, "clean_surface": {"work_function_eV": {"r²SCAN+rVV10": 4.71, "PBEsol": 4.7, "RPBE": 4.45}, "top_layer's_d_band_centre_from_the_Fermi_level_eV": {"r²SCAN+rVV10": {"Mo": -0.28, "Pt": -3.03}}}, "free_atom": {"moment_muB": {"r²SCAN+rVV10": 4.0, "PBEsol": 4.0, "RPBE": 4.0}}, "run_times": ["r²SCAN+rVV10 relaxation of a bulk metal in the DFT code (1 atoms): 9 s on 8 vCPUs (AMD EPYC).", "r²SCAN+rVV10 relaxation of a clean slab (64 atoms): 597 s on 16 vCPUs (AMD EPYC).", "search for sites and paths on the learned potential PET-MAD-S v1.6.0 (65 atoms): 441 s on 8 vCPUs (Intel Xeon).", "r²SCAN+rVV10 single points that steer the search in the DFT code, 8 runs (65 atoms): 164 to 790 s each on 16 vCPUs (AMD EPYC, AMD EPYC 9755, AMD EPYC 9R45, Intel Xeon).", "search for sites and paths on the learned potential PET-OMAD-S v1.0.0, corrected to the DFT points so far, 10 runs (65 atoms): 148 to 392 s each on 8 vCPUs (AMD EPYC, Intel Xeon).", "r²SCAN+rVV10 points that settle a minimum, and its search for lower states, in the DFT code, 3 runs (65 atoms): 1,106 to 3,437 s each on 16 vCPUs (Intel Xeon).", "r²SCAN+rVV10 points that settle a saddle, and its search for lower states, in the DFT code, 2 runs (65 atoms): 2,978 to 3,097 s each on 16 vCPUs (Intel Xeon).", "r²SCAN+rVV10 single point of a clean slab, with the search for lower states, in the DFT code (64 atoms): 1,180 s on 16 vCPUs (Intel Xeon).", "r²SCAN+rVV10 states of a free atom in the DFT code (1 atoms): 60 s on 8 vCPUs (AMD EPYC).", "r²SCAN+rVV10 single points for the adatom's vibrations in the DFT code, 2 runs (65 atoms): 326 to 471 s each on 16 vCPUs (AMD EPYC, Intel Xeon).", "PBEsol relaxation of a bulk metal in the DFT code (1 atoms): 7 s on 8 vCPUs (AMD EPYC).", "PBEsol relaxation of a clean slab, 2 runs (64 atoms): 24 to 488 s each on 16 vCPUs (AMD EPYC, Intel Xeon).", "PBEsol single point of a clean slab, with the search for lower states, in the DFT code (64 atoms): 375 s on 16 vCPUs (Intel Xeon).", "PBEsol states of a free atom in the DFT code (1 atoms): 14 s on 8 vCPUs (AMD EPYC).", "PBEsol points that settle a minimum, and its search for lower states, in the DFT code, 3 runs (65 atoms): 352 to 479 s each on 16 vCPUs (AMD EPYC, Intel Xeon 6975P-C).", "PBEsol points that settle a saddle, and its search for lower states, in the DFT code, 2 runs (65 atoms): 469 to 508 s each on 16 vCPUs (AMD EPYC, Intel Xeon).", "PBEsol single points that steer the search in the DFT code, 2 runs (65 atoms): 217 to 260 s each on 16 vCPUs (Intel Xeon).", "RPBE relaxation of a bulk metal in the DFT code (1 atoms): 7 s on 8 vCPUs (AMD EPYC).", "RPBE relaxation of a clean slab, 2 runs (64 atoms): 70 to 311 s each on 16 vCPUs (AMD EPYC, Intel Xeon).", "RPBE single point of a clean slab, with the search for lower states, in the DFT code (64 atoms): 528 s on 16 vCPUs (Intel Xeon).", "RPBE states of a free atom in the DFT code (1 atoms): 16 s on 8 vCPUs (AMD EPYC).", "RPBE points that settle a minimum, and its search for lower states, in the DFT code, 3 runs (65 atoms): 464 to 1,052 s each on 16 vCPUs (Intel Xeon, Intel Xeon 6975P-C).", "RPBE points that settle a saddle, and its search for lower states, in the DFT code, 2 runs (65 atoms): 589 to 639 s each on 16 vCPUs (AMD EPYC, Intel Xeon 6975P-C).", "RPBE single points that steer the search in the DFT code, 3 runs (65 atoms): 40 to 228 s each on 16 vCPUs (AMD EPYC, Intel Xeon)."]}